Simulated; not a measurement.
{"formula": "Sr2MgAsP", "space_group": "Cmc2_1", "property": "effective masses", "method": {"name": "r²SCAN+rVV10 without spin–orbit coupling or phonons, as the bare bands' conductivity masses, averaged over each edge's carriers at 300 K", "program": "The DFT code and BoltzTraP2 26.3.1", "known_error": "In our tests against HSE06 with spin–orbit coupling, r²SCAN's mean masses were 8% off for the electrons of 12 semiconductors and 13% off for the holes of nine, which were mostly too light."}, "notes": ["A carrier's mass is the harmonic mean over directions.", "The distance to the next band is the least at one k-point, among the states within 0.1 eV of the edge.", "Coordinates of k are in the reciprocal axes of the conventional cell.", "The remaining notes are on the crystal's structure and ground state.", "The gap in r²SCAN+rVV10 is typically 20 to 30% too narrow, by our tests."], "values": {"electron_mass_mₑ": 0.4, "electron_masses_by_direction_mₑ": {"along a": 0.19, "along c": 0.8, "along b": 1.0}, "electron_density_of_states_mass_mₑ": 0.51, "effective_density_of_conduction_states_at_300_K_per_cm3": 9.3e+18, "conduction_bottom_at": "zone-boundary point k = (0, 1, 0)", "distance_to_the_next_conduction_band_eV": 0.67, "hole_mass_mₑ": 0.76, "hole_masses_by_direction_mₑ": {"along a": 0.36, "along b": 1.6, "along c": 1.8}, "hole_density_of_states_mass_mₑ": 0.91, "effective_density_of_valence_states_at_300_K_per_cm3": 2.2e+19, "valence_top_at": "Γ", "distance_to_the_next_valence_band_eV": 0.16}, "structure": {"cell": {"a": 4.363, "b": 16.485, "c": 7.674}, "sites": [["Sr", "4a", 0, 0.0396, 0], ["Sr", "4a", 0, 0.2067, 0.3433], ["Mg", "4a", 0, 0.4039, 0.1506], ["As", "4a", 0, 0.4388, 0.7984], ["P", "4a", 0, 0.1701, 0.7307]], "relaxed_in": "r²SCAN+rVV10", "starting_structure": "a calculated one from the Open Quantum Materials Database"}, "ground_state": {"method": "r²SCAN+rVV10", "program": "dft", "energy_above_hull_meV_per_atom": 0, "magnetic_order": "none"}, "run_times": {"this_property": ["r²SCAN+rVV10 single point with band energies (10 atoms, 40 k-points, bands at 45 k-points): 19 s on 4 vCPUs (AMD EPYC).", "r²SCAN+rVV10 single point with band energies, 5 runs (10 atoms, 40 k-points): from 15 s (bands at 240 k-points) to 19 s (bands at 320 k-points) on 16 vCPUs (AMD EPYC), summing to 82 s.", "BoltzTraP2, band interpolation and Boltzmann transport (10 atoms, 6 bands, 656 irreducible k-points): 16 s on 4 vCPUs (Intel Xeon).", "Together these used 24 vCPU-minutes."]}}